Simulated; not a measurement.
{"formula": "Cs2TlBi", "space_group": "P2_1/m", "property": "refractive index and optical absorption", "method": {"name": "r²SCAN+rVV10 by independent particles, moved to HSE06's gap, without excitons, local fields, phonons or spin–orbit coupling", "program": "dft", "known_error": "In our test on PbTe, whose gap spin–orbit coupling nearly closes, this method falsely made it a solar cell of 28% efficiency."}, "notes": ["If p, d or f levels of Tl and Bi form a band edge, spin–orbit coupling mixes them, which can brighten a weak or forbidden transition, though not one that parity forbids, and can shrink the spread between polarisations.", "The onsets share the error of HSE06's gap. In our tests on 56 compounds of Tl, Pb or Bi, HSE06 without spin–orbit coupling missed the measured gap by 0.5 eV on average, and was usually too wide.", "Coordinates of k are in the reciprocal axes of the conventional cell.", "The remaining notes are on the crystal's structure and ground state.", "The ground state's two gaps alone don't show whether spin–orbit coupling has inverted the bands.", "Without spin–orbit coupling, the gap in r²SCAN+rVV10 of a compound of Pb, Bi or Po can be far wider than the real one, as it is in PbTe and Bi₂Te₃.", "With spin–orbit coupling a gap in r²SCAN+rVV10 is usually too narrow, unless the bands are inverted, so it needn't be nearer the real one than the gap without."], "caution": "Some of these results are doubtful; see the notes after them.", "values": {"refractive_index_at_long_wavelengths": 3.1, "electronic_permittivity": 9.63, "refractive_index_at_589_nm": 3.16, "refractive_index_at_589_nm_by_polarisation": {"at 42° from c": 2.34, "along b": 3.6, "at 22° from a": 3.48}, "birefringence_at_long_wavelengths": 1.22, "birefringence_at_589_nm": 1.255, "abbe_number": null, "onset_of_direct_absorption_at_1_per_μm_eV": 0.81, "onset_above_band_gap_eV": 0.12, "onset_of_direct_absorption_at_10_per_μm_eV": 1.43, "direct_absorption_at_589_nm_per_μm": 29, "efficiency_of_an_ideal_solar_cell_0.5_μm_thick_by_direct_absorption_percent": 20.0}, "structure": {"cell": {"a": 7.804, "b": 4.845, "c": 11.15, "beta": 109.35}, "sites": [["Cs", "2e", 0.2188, 0.25, 0.4272], ["Cs", "2e", 0.7275, 0.25, 0.9244], ["Tl", "2e", 0.6496, 0.25, 0.2817], ["Bi", "2e", 0.1539, 0.25, 0.7819]], "relaxed_in": "r²SCAN+rVV10", "starting_structure": "a calculated one from the Alexandria database"}, "ground_state": {"method": "r²SCAN+rVV10", "program": "dft", "energy_above_hull_meV_per_atom": 33, "magnetic_order": "none"}, "notes_on_the_results": {"notes": ["Spin–orbit coupling takes much of HSE06's least direct gap, so this spectrum, which lacks it, may be far from the real one.", "Every transition is moved up by 0.26 eV, which makes the least direct gap 0.81 eV, as in HSE06. The band gap in HSE06 is 0.69 eV, and without phonons nothing is absorbed between the two.", "The transition across r²SCAN+rVV10's least direct gap, at a point near k = (0.25, 0, −0.33), is weak: its Kane energy 2|p|²/m is 0.18 eV, as a mean over polarisations. The first transition at that point whose mean Kane energy is 1 eV or more lies 0.78 eV higher.", "Some polarisation reaches 1 per μm at 0.81 eV, and at 1.09 eV all of them do, a spread of 0.28 eV. The first polarisation lies at 20° from a and the last at 39° from c, 90° apart.", "Up to 8 eV, the mean ε₂, smoothed by 0.1 eV, has peaks of 10 at 1.5 eV, 9.6 at 2.4 eV, 9.0 at 3.4 eV and 4.2 at 7.2 eV.", "Light of 589 nm lies above the direct gap, so the index there is the real part of a complex one, which we haven't tested and which can change fast with the wavelength. The mean index doesn't rise from 656 nm to 486, where it is 3.10 and 2.52, so it has no Abbe number.", "Sunlight (AM1.5G) offers 60.9 mA/cm² above the band gap of 0.69 eV, of which a film 500 nm thick on a mirror, with no reflection at its front, absorbs 52.7 by direct transitions. With only the radiative loss of a perfect absorber with that gap, a film's efficiency would be 20.0%.", "Spin–orbit coupling, which is left out, narrows the least direct gap by 0.34 eV, and may move the onsets by as much. A solar cell's efficiency could be far from this one.", "Spin–orbit coupling may invert these bands, which would make this spectrum's edge false.", "The remaining notes are on the crystal's structure and ground state.", "The crystal lies 33 meV per atom above another structure of this formula, one built by analogy with a form of K₂SnBi, in space group Pbcm."]}, "run_times": {"this_property": ["HSE06 single point with band energies (8 atoms, 50 k-points, bands at 10 k-points): 43 s on 32 vCPUs (Intel Xeon).", "r²SCAN+rVV10 single point with independent-particle optics (8 atoms, 96 k-points, 48-point k-mesh for the optics, 111 bands, k·p interpolation between the k-points): 98 s on 4 vCPUs (Intel Xeon).", "r²SCAN+rVV10 single point with independent-particle optics (8 atoms, 96 k-points, 1 k-point for the optics, 17 empty bands): 52 s on 4 vCPUs (Intel Xeon).", "Together these used 33 vCPU-minutes."]}}